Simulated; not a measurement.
{"formula": "YCo", "space_group": "R-3m", "property": "relaxed structure and formation energy", "method": {"name": "r²SCAN+rVV10", "program": "dft", "known_error": "On layered crystals in our tests, it missed measured formation enthalpies by 0.08 eV per atom and volumes by 1.9% on average. Its competing phases and elements may have used any of our builds. Put on one zero, their energies agreed within 0.13 meV per atom in nine of ten, but about one magnetic run in fifty ended in another state."}, "notes": ["A learned potential took the relaxation's first steps, and DFT finished it. No distortion of lower symmetry was looked for, except any that an order of spins or orbitals brings, so the crystal may be unstable against one.", "The hull is built from a list of measured and predicted phases of these elements, in the same method. Most of those were relaxed by a learned potential and then loosely by DFT, which in a few left the potential's cell as it was.", "In our tests the cohesive energies of 22 transition metals missed by 0.4 eV per atom on average, and a compound carries its elements' errors in proportion.", "The states at the Fermi level are averaged over about 0.1 eV.", "The relaxed crystal is itself among the listed phases, one from the Materials Project.", "r²SCAN puts the magnetic metals Cr, Fe and Co too low in energy beside many of their compounds, so one that has been made can seem unstable, most of all where that element is among its competing phases. In our tests, the formation energies of CoSb, Co₂P, Zr₂Co, HfCo₂, FeGe, FeSi and Cr₃Si lay about 0.1 to 0.2 eV per atom above measured ones, but those of Pt's alloys with Cr or Fe (CrPt₃, FePt, FePt₃ and Fe₃Pt) lay about as far below.", "r²SCAN+rVV10 can give a metal moments that are too large, or that the real one lacks, and can choose the wrong order."], "values": {"formation_energy_eV_per_atom": -0.096, "energy_above_hull_meV_per_atom": 0, "cohesive_energy_eV_per_atom": 4.76, "band_gap_eV": 0.0, "states_at_fermi_level_per_eV_per_atom": 0.58, "unenhanced_sommerfeld_coefficient_mJ_per_K2_per_mol_of_atoms": 1.36, "density_g_per_cm3": 5.44, "volume_Å3_per_atom": 22.56, "magnetic_order": "antiferromagnetic", "kind_of_order_is_decided_in_this_method": true, "net_moment_μB_per_formula_unit": 0.0, "dimensions_of_bonding": 2, "is_polar": false, "nearest_neighbours_Å": {"Co–Co": 2.25, "Y–Co": 2.9}, "neighbours": {"Y": "6 Co (3 at 2.90 and 3 at 2.96 Å)", "Co": "3 Co at 2.25 Å and 6 Y (3 at 2.90 and 3 at 2.96 Å)"}, "shortest_distances_of_other_pairs_Å": {"Y–Y": 3.76}, "lowest_mixture_of_other_formulas": [{"formula": "Y3Co8", "space_group": "Im-3m", "share_of_atoms": 0.688, "formation_energy_eV_per_atom": -0.135, "structure_is_by_analogy": true}, {"formula": "Y", "share_of_atoms": 0.312}], "energy_above_that_mixture_meV_per_atom": -3}, "measured": ["Measured on YCo (amorphous): saturation moment per atom 0.3 μB (film, 4.2 K)."], "structure": {"cell": {"a": 3.89, "c": 20.66}, "sites": [["Y", "6c", 0, 0, 0.091], ["Co", "6c", 0, 0, 0.3309]], "relaxed_in": "r²SCAN+rVV10", "before_relaxation": {"source": "a calculated one from the Open Quantum Materials Database", "space_group": "R-3m", "cell": {"a": 3.886, "c": 20.524}, "sites": [["Y", "6c", 0, 0, 0.0886], ["Co", "6c", 0, 0, 0.3326]]}}, "notes_on_the_results": {"notes": ["The strongest bonds, judged by their lengths, form layers, and the shortest contact between those is Y–Y at 3.85 Å.", "The formation energy is relative to hcp Y (ferromagnetic in r²SCAN+rVV10, unlike the real metal; the moments lower that metal by about 40 meV per Y atom) and ferromagnetic fcc Co (lower in r²SCAN+rVV10 than its usual form).", "Another structure of this formula, one from the Materials Project in space group Cmcm, lies 10 meV per atom above the crystal."]}, "run_times": {"relaxation_and_ground_state": ["The learned potential PET-OMat, first guess at the structure, which DFT may not use (4 atoms): 11 s on 4 vCPUs (AMD EPYC).", "r²SCAN+rVV10 single point, 5 runs: from 8 s (4 atoms, 432 k-points, light settings) to 17 s (4 atoms, 392 k-points, spin-polarised, light settings) on 4 vCPUs (AMD EPYC), summing to 60 s.", "r²SCAN+rVV10 single point, 5 runs (8 atoms, spin-polarised): from 9 s to 12 s (both of those: 196 k-points, light settings) on 16 vCPUs (AMD EPYC), summing to 50 s.", "r²SCAN+rVV10 relaxation, 4 runs (spin-polarised): from 13 s (8 atoms, 256 k-points, 6 steps) to 41 s (4 atoms, 2,916 k-points, 6 steps) on 16 vCPUs (AMD EPYC), summing to 1.8 min.", "r²SCAN+rVV10 single point, 2 runs (spin-polarised, light settings): 64 s (8 atoms, 196 k-points) and 2.6 min (4 atoms, 432 k-points) on 4 vCPUs (AMD EPYC).", "r²SCAN+rVV10 single point with band energies (8 atoms, 675 k-points, bands at 140 k-points, spin-polarised): 35 s on 16 vCPUs (AMD EPYC).", "Together these used 70 vCPU-minutes."]}}